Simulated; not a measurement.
{"formula": "Ba2VO(PO4)2", "space_group": "C2/c", "property": "effective masses", "method": {"name": "r²SCAN+U without spin–orbit coupling or phonons, as the bare bands' conductivity masses, averaged over each edge's carriers at 300 K", "program": "The DFT code and BoltzTraP2 26.3.1"}, "notes": ["A carrier's mass is the harmonic mean over directions.", "The distance to the next band is the least at one k-point, among the states within 0.1 eV of the edge.", "A density-of-states mass is that of one band with both spins which would hold as many carriers.", "The moments are held in their order, which a real crystal may have lost at 300 K. Another order, even of nearly the same energy, can halve or double a heavy mass.", "Values are capped at 50 mₑ. A heavier mass is only rough, and the interpolation's noise can make it far too light.", "These masses can depend strongly on the U, and with the same U two codes differed by a quarter in one of our tests. Real carriers in such a crystal may hop as small polarons, which are left out.", "Coordinates of k are in the reciprocal axes of the conventional cell.", "The remaining notes are on the crystal's structure and ground state.", "A measured crystal that otherwise matches it is reported with a distortion to a lower symmetry, which the calculated one lacks.", "r²SCAN+U can choose the wrong magnetic order, or give one to a crystal that really has none.", "A U can give moments to a compound with one d electron that really has none, as it does the metal SrVO₃, and VO₂, whose ions really pair."], "caution": "Some of these results are doubtful; see the notes after them.", "values": {"electron_mass_mₑ": 44, "electron_masses_by_direction_mₑ": {"at 5° from a": 33, "along b": 34, "at 5° from the normal to the ab plane": "over 50"}, "electron_density_of_states_mass_mₑ": 12, "effective_density_of_conduction_states_at_300_K_per_cm3": 1.1e+21, "conduction_bottom_at": "zone-boundary point k = (1, 0, 0)", "distance_to_the_next_conduction_band_of_its_spin_eV": 0.0, "distance_to_the_conduction_bottom_of_the_other_spin_eV": 0.72, "hole_mass_mₑ": 21, "hole_masses_by_direction_mₑ": {"at 2° from c": 7.8, "at 2° from the normal to the bc plane": "over 50", "along b": "over 50"}, "hole_density_of_states_mass_mₑ": 12, "effective_density_of_valence_states_at_300_K_per_cm3": 1.1e+21, "valence_top_at": "Γ", "distance_to_the_next_valence_band_of_its_spin_eV": 0.0, "distance_to_the_valence_top_of_the_other_spin_eV": 1.33}, "structure": {"cell": {"a": 17.633, "b": 5.483, "c": 9.453, "beta": 110.28}, "sites": [["Ba", "8f", 0.1628, 0.0183, 0.3271], ["V", "4e", 0, 0.5655, 0.25], ["P", "8f", 0.1306, 0.4687, 0.5743], ["O", "4e", 0, 0.8626, 0.25], ["O", "8f", 0.0557, 0.4008, 0.4351], ["O", "8f", 0.1037, 0.4867, 0.7149], ["O", "8f", 0.1693, 0.2901, 0.0581], ["O", "8f", 0.1909, 0.2571, 0.6016]], "relaxed_in": "r²SCAN+U (U = 1 eV on V)", "starting_structure": "a measured one from the Crystallography Open Database"}, "ground_state": {"method": "r²SCAN+U", "program": "dft", "energy_above_hull_meV_per_atom": 0, "magnetic_order": "ferromagnetic", "kind_of_order_is_decided_in_this_method": false}, "notes_on_the_results": {"notes": ["Electrons, whose edge lies at the zone-boundary point k = (1, 0, 0): 33.2 mₑ at 5° from a, 34.1 along b and 120 at 5° from the normal to the ab plane, with a harmonic mean of 44.3. Their density-of-states mass, that of one band with both spins which would hold as many carriers as all their valleys do, is 12.4 mₑ. At the edge's own wavevector, the next band of its spin lies 0.03 eV higher. Among the states within 0.1 eV of the edge, that vertical distance falls to zero. The other spin's edge lies about 0.72 eV higher.", "Holes, whose edge lies at Γ: 7.76 mₑ at 2° from c, 110 at 2° from the normal to the bc plane and 620 along b, with a harmonic mean of 21.5. Their density-of-states mass, that of one band with both spins which would hold as many carriers as all their valleys do, is 12.2 mₑ. At the edge's own wavevector, the next band of its spin lies 0.19 eV lower. Among the states within 0.1 eV of the edge, that vertical distance falls to zero. The other spin's edge lies about 1.33 eV lower.", "The gap of these bands, 2.30 eV, is well under HSE06's, 3.96, but HSE06 can overstate the gaps of such compounds, so either may be the nearer.", "The remaining notes are on the crystal's structure and ground state.", "The crystal's relaxation began in space group C2 with 28 atoms in the primitive cell, and ended within 0.03 Å of the higher symmetry of space group C2/c.", "The magnetic order is undecided, since the lowest states are too close to rank with confidence."], "on_the_method": {"known_error": "We have no test on magnets or on bands as narrow as its electrons' and holes', whose masses depend strongly on the functional and the U, and whose real carriers often hop as small polarons."}}, "run_times": {"this_property": ["r²SCAN+U single point with band energies, 6 runs (28 atoms, 120 k-points, spin-polarised): from 19 s (bands at 1 k-point) to 3.9 min (bands at 320 k-points) on 16 vCPUs, summing to 8.6 min.", "BoltzTraP2, band interpolation and Boltzmann transport (28 atoms, 4 bands, 456 irreducible k-points): 5 s on 4 vCPUs (Intel Xeon).", "Together these used 2.3 vCPU-hours."]}}